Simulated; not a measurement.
{"material": "amorphous B₅₂H₂₃N₁₅Si₁₀ at 2.345 g/cm³", "nominal_atomic_percent": {"B": 52.0, "H": 23.0, "N": 15.0, "Si": 10.0}, "how_its_cells_were_made": "Learned potentials (NEPs) cooled 6 melts of about 120 atoms (starting temperature 3000 to 3300 K) at 6.6 to 7.3 K/ps, at the stated density. Of several coolings of each, the amorphous one of lowest energy was annealed by the learned potential PET-MAD. The amorphous ones were 6 from NEP89. VASP, in r²SCAN+rVV10 without spin, then relaxed each glass's atoms at 0 K. Springs hindered gas molecules from forming while it was hot. The density is an input. So fast a quench leaves far more dangling bonds than a real film has, and the composition may really crystallise or unmix.", "cell": "Number 2 of 6. One cell's values scatter about the glass's.", "atoms_in_the_cell": {"B": 64, "H": 28, "N": 18, "Si": 12}, "structure": {"method": "A learned potential's quench, last relaxed in r²SCAN+rVV10 by our DFT code.", "cubic_cell_side_angstrom": 9.751, "positions_angstrom": {"B": [[4.74, 5.61, 8.03], [8.73, 1.53, 5.61], [1.95, 2.39, 3.88], [4.87, 3.34, 0.04], [5.58, 7.46, 3.27], [2.53, 8.13, 7.36], [5.78, 6.74, 4.84], [6.68, 8.25, 4.54], [2.16, 4.07, 4.34], [7.25, 4.49, 3.07], [7.25, 6.04, 5.71], [5.6, 0.87, 0.24], [6.13, 3.57, 5.71], [3.55, 5.43, 6.75], [2.12, 6.53, 7.44], [2.32, 0.73, 3.42], [4.21, 8.46, 7.04], [4.33, 7.19, 5.71], [6.61, 4.8, 4.59], [8.15, 7.76, 5.32], [7.33, 8.86, 6.6], [7.2, 0.87, 6.42], [3.19, 8.56, 5.8], [6.72, 3.83, 7.27], [7.8, 5.27, 7.31], [6.35, 5.24, 8.17], [3.71, 4.84, 3.85], [7.4, 1.23, 4.71], [7.0, 5.54, 0.09], [3.47, 4.22, 5.55], [9.62, 8.57, 4.83], [7.2, 9.69, 3.67], [3.35, 2.01, 2.72], [3.78, 6.88, 7.52], [7.7, 4.27, 5.84], [3.05, 7.58, 4.49], [0.98, 9.34, 0.26], [4.19, 6.35, 9.51], [4.94, 3.9, 4.62], [9.18, 8.57, 6.5], [6.61, 6.61, 7.25], [4.71, 0.74, 4.91], [1.68, 6.87, 0.29], [5.35, 4.94, 9.53], [4.03, 8.25, 3.0], [4.99, 1.87, 3.45], [2.34, 2.86, 5.58], [4.09, 0.44, 3.29], [8.73, 0.41, 7.0], [8.33, 8.4, 3.7], [8.19, 0.34, 0.21], [0.74, 3.05, 4.75], [4.43, 3.49, 2.94], [0.96, 3.34, 6.67], [5.84, 2.09, 4.89], [2.75, 3.77, 2.76], [4.26, 6.53, 3.89], [6.25, 0.04, 5.21], [9.08, 3.24, 5.64], [0.15, 0.23, 5.73], [6.64, 1.85, 3.28], [3.25, 9.41, 4.41], [8.93, 0.36, 4.13], [4.79, 4.05, 6.94]], "H": [[2.06, 8.91, 8.1], [1.72, 7.04, 2.65], [7.08, 2.91, 7.91], [8.42, 4.87, 3.02], [6.63, 5.11, 2.25], [2.04, 6.96, 4.52], [9.65, 7.87, 7.32], [3.19, 6.14, 1.55], [3.12, 1.29, 7.78], [6.46, 1.4, 7.16], [5.09, 3.81, 2.01], [1.6, 0.17, 2.66], [4.27, 1.39, 5.83], [8.42, 6.5, 5.3], [3.15, 1.83, 1.6], [4.39, 3.08, 7.49], [0.8, 8.03, 4.38], [8.44, 2.73, 2.79], [4.73, 9.4, 7.51], [6.69, 0.36, 2.61], [9.05, 0.79, 8.05], [9.4, 3.22, 6.89], [1.1, 2.63, 7.62], [9.46, 0.88, 3.21], [6.28, 7.26, 2.34], [1.61, 6.52, 8.68], [0.54, 2.24, 2.13], [5.67, 5.53, 0.82]], "N": [[8.55, 1.73, 0.33], [2.9, 5.91, 0.57], [7.93, 4.45, 0.37], [1.45, 0.96, 0.03], [9.14, 5.43, 7.93], [3.45, 3.08, 9.64], [6.75, 9.69, 0.16], [0.29, 6.33, 0.78], [4.22, 0.4, 0.26], [7.36, 6.94, 0.25], [1.97, 8.29, 0.5], [0.86, 3.77, 0.17], [6.68, 7.99, 7.62], [8.8, 7.55, 2.61], [4.75, 7.62, 0.14], [5.86, 2.3, 0.24], [7.45, 2.9, 2.56], [9.27, 9.08, 0.29]], "Si": [[2.02, 0.89, 5.49], [8.76, 7.58, 0.92], [0.42, 2.16, 0.67], [2.44, 4.12, 0.8], [3.66, 8.65, 1.01], [7.39, 2.89, 0.76], [0.78, 5.29, 6.85], [9.44, 4.94, 9.55], [6.3, 8.13, 9.32], [0.38, 6.47, 2.72], [0.34, 5.03, 4.59], [3.04, 1.42, 9.26]]}}, "density": {"method": "It's an input.", "g_per_cm3": 2.35}, "pressure": {"method": "The static pressure at that density, in r²SCAN+rVV10 by our DFT code.", "known_error": "It was within 1.5 GPa of VASP's in 19 films. It depends on the quench, and isn't a prediction of a deposited film's stress.", "gpa": 5.7}, "thermal_conductivity": {"method": "Calculated by the harmonic theory of Allen and Feldman, in r²SCAN+rVV10 without spin, by our plane-wave PAW DFT code. That relaxed the cell's atoms again at its volume, to 0.003 eV/Å, and found its force constants by perturbation theory, at 500 eV and the k-point (¼, ¼, ¼). They were interpolated to 4×4×4 wavevectors. The long-ranged forces of the Born charges are left out in this cell, and the levels there are smeared by 0.05 eV. A mode's diffusivity sums its couplings to the others by the heat flux, and we gave that sum's delta function a Gaussian's standard deviation of 2 meV, which is four spacings of the lower half of the modes. The modes have Bose–Einstein statistics, and the structure is frozen at every temperature. Anharmonicity, the long free paths of sound waves, any electrons' heat and a film's interfaces are left out.", "known_error": "It failed its check, and can read far too low. For 17 films of silicon nitride, silicon and carbon at room temperature, it gave a median 0.7 of the measured value, and 0.4 to 1.0 for eight in ten. It told them apart no better than one constant does. Hydrogenated silicon came out at a third of the measured value, and a bulk diamond-like carbon at under a tenth. Three carbon films read 0.8 to 1.5 at room temperature, and 0.4 to 0.9 at 100 K.", "cautions": ["Some of these results are doubtful; see the notes after them."], "at_300_k_w_per_m_k": 1.21, "along_x_y_and_z_at_300_k_w_per_m_k": [1.38, 1.44, 0.817], "by_temperature_w_per_m_k": {"100 K": 0.458, "150 K": 0.72, "200 K": 0.929, "250 K": 1.09, "300 K": 1.21, "400 K": 1.39, "500 K": 1.49, "600 K": 1.56}, "notes_on_the_results": {"cautions": ["In this cell, halving or doubling the Gaussian changes the value at 300 K by 11%.", "In this cell, halving or doubling the Gaussian changes the value at 100 K by 28%.", "Its response to a field was very uneven, or off by over 10% by the program's estimate, so it was run again without the field."]}}, "run_times": ["r²SCAN+rVV10 relaxation, perturbation theory with a field and Allen–Feldman sums in our DFT code (122 atoms): 549 s on 16 vCPUs (AMD EPYC).", "r²SCAN+rVV10 relaxation, perturbation theory and Allen–Feldman sums in our DFT code (122 atoms): 426 s on 16 vCPUs (AMD EPYC)."]}